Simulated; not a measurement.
{"material": "amorphous Si₈₁Zr₁₂B₇ oxynitride with 6% N", "family": "silicate glasses and oxynitrides", "design": {"base": "Si", "second": "Zr", "second_percent": 12, "third": "B", "third_percent": 7, "fourth": null, "fourth_percent": 0, "nitrogen": 6}, "nominal_atomic_percent": {"B": 2.41, "N": 3.94, "O": 61.67, "Si": 27.86, "Zr": 4.13}, "method": "One cell of this glass, which learned potentials quenched from the melt and DFT then relaxed. One cell's values scatter about the glass's. Springs kept the hot anions from pairing. So fast a quench leaves more disorder than a real glass has, and the composition may really crystallise or unmix. VASP then calculated the cells in r²SCAN+rVV10 at one k-point, without spin. A cell counts as relaxed if no force is over 0.15 eV/Å. A learned potential proposes how the ions follow a strain or a field, and directions in which it slides are pinned. That can leave one cell's modulus a fifth too high. The moduli are Voigt's averages, an upper bound. Neighbours are counted within 1.32 times the cation's usual distance to its three nearest anions, and their means are over the cations. The mean bond length averages each kind of bond's median. The formation energy is from the elements' crystals and molecules, whose runs had their own cutoff and k-meshes, with no correction. The electrons' responses are plain r²SCAN's. The spectrum is of independent electrons on a finer mesh, with the empty bands raised by HSE06's shift. Tauc's line is fitted where α is 30,000 to 200,000 per cm, and no gap is given where it ends well below the cells' lowest transitions. The index is at 633 nm, from ε∞ in a finite field, with that spectrum's dispersion.", "check_against_measurements": {"summary": "Against measurements on dense films and bulk glasses of oxides and oxynitrides, this method's mean error, and its root-mean-square error in a change, were: density 1% low and 5% (45 cases); Young's modulus 18% low and 21% (29 cases); index 1% high and 3% (34 cases); dielectric constant κ 3% low and 37% (76 cases); Tauc gap 13% low and 23% (31 cases, and 1 with no value). Over amorphous materials of all sorts, they were 1% high and 2% for 50 bond lengths, and 1% high and 13% for 53 coordination numbers. No formation energy or thermal conductivity was compared.", "properties": {"density": {"bar": "met", "least_change_taken_as_resolved": "12%"}, "Young's modulus": {"bar": "missed, with an error in a change of 21% (23% among films), against a bar of 11% and 64% for predicting no change", "least_change_taken_as_resolved": "26%"}, "refractive index": {"bar": "missed, with an error in a change of 4.1% among films, against a bar of 3.5% and 19% for predicting no change", "least_change_taken_as_resolved": "7%"}, "dielectric constant κ": {"bar": "missed, with an error in a change of 37% (45% among films), against a bar of 15% and 90% for predicting no change", "least_change_taken_as_resolved": "57%"}, "Tauc gap": {"bar": "missed, with an error in a change of 23%, against a bar of 9% and 39% for predicting no change", "least_change_taken_as_resolved": "26%"}, "mean bond length": {"bar": "missed, with an error in a change of 2.7% among films, against a bar of 2% and 22% for predicting no change", "least_change_taken_as_resolved": "4%"}, "mean coordination number": {"bar": "missed, with an error in a change of 13% (15% among films), against a bar of 10% and 69% for predicting no change", "least_change_taken_as_resolved": "17%"}}}, "atoms_in_the_cell": {"B": 2, "N": 4, "O": 61, "Si": 28, "Zr": 4}, "density_g_per_cm3": 2.61, "youngs_modulus_gpa": 75.006, "mean_coordination": 4.088, "mean_bond_length_angstrom": 1.684, "formation_energy_ev_per_atom": -2.859, "bulk_modulus_gpa": 51.593, "shear_modulus_gpa": 29.819, "failures": [], "structure_from_the_learned_potential": {"cubic_cell_side_angstrom": 11.219, "positions_angstrom": {"B": [[2.449, 10.807, 3.699], [1.405, 3.929, 10.979]], "N": [[7.925, 2.48, 8.411], [0.932, 3.001, 0.697], [4.77, 6.384, 9.16], [6.352, 5.346, 0.473]], "O": [[5.763, 0.561, 1.749], [7.609, 9.714, 1.268], [7.964, 7.502, 0.091], [6.076, 1.556, 4.128], [1.094, 8.468, 0.563], [11.029, 5.706, 7.907], [7.816, 3.095, 11.075], [6.14, 9.021, 9.323], [3.679, 0.689, 6.608], [10.832, 1.554, 2.336], [0.795, 8.991, 9.272], [10.555, 4.214, 2.785], [3.267, 1.323, 0.144], [4.045, 2.599, 2.813], [8.412, 0.875, 1.543], [3.687, 2.075, 8.885], [3.551, 5.567, 6.695], [10.466, 7.846, 6.095], [5.257, 7.653, 7.156], [3.473, 8.682, 8.919], [9.855, 9.228, 10.861], [10.078, 6.436, 3.905], [2.074, 10.944, 2.401], [6.41, 3.065, 2.005], [9.389, 4.596, 9.676], [2.817, 3.887, 10.593], [8.473, 5.624, 6.305], [6.313, 6.205, 4.861], [2.917, 6.462, 0.485], [8.728, 1.935, 3.907], [5.131, 3.283, 10.843], [0.55, 10.936, 11.01], [0.685, 8.904, 4.372], [1.936, 0.464, 4.607], [7.153, 6.798, 2.525], [10.699, 3.626, 6.038], [3.509, 7.469, 4.94], [1.739, 8.87, 6.887], [11.183, 3.093, 8.561], [2.453, 10.932, 8.614], [9.654, 10.675, 3.512], [2.797, 7.918, 2.5], [6.064, 4.997, 7.127], [3.123, 2.753, 5.299], [5.366, 8.318, 3.451], [0.613, 6.297, 1.885], [7.532, 1.157, 6.131], [5.181, 0.007, 8.601], [7.826, 10.948, 8.264], [1.561, 2.983, 3.24], [9.115, 5.619, 1.381], [7.189, 3.674, 5.13], [6.824, 0.097, 10.642], [0.715, 4.886, 10.303], [9.928, 1.196, 7.178], [9.674, 8.264, 2.051], [1.209, 1.698, 6.763], [7.872, 8.387, 4.487], [1.311, 6.488, 5.576], [3.442, 9.951, 4.062], [3.086, 4.977, 4.082]], "Si": [[7.043, 5.115, 5.826], [0.245, 9.37, 10.745], [3.733, 2.499, 10.422], [0.282, 3.076, 2.256], [7.42, 2.104, 4.853], [8.801, 8.717, 0.77], [9.381, 0.884, 2.866], [6.692, 7.48, 3.898], [3.779, 8.429, 3.676], [10.353, 5.802, 2.438], [3.756, 0.591, 8.2], [5.52, 1.889, 2.675], [8.325, 1.135, 7.539], [6.494, 3.683, 0.542], [2.454, 1.374, 5.816], [2.093, 9.358, 8.395], [10.918, 4.628, 9.057], [8.432, 3.33, 9.623], [2.999, 3.362, 3.831], [4.959, 8.086, 8.715], [7.136, 0.013, 1.01], [4.906, 6.056, 7.45], [7.643, 6.285, 1.103], [1.815, 7.286, 1.382], [2.882, 6.051, 5.301], [6.547, 10.619, 9.203], [0.816, 8.135, 5.768], [11.013, 2.415, 7.07]], "Zr": [[4.369, 5.486, 10.871], [1.497, 0.883, 0.968], [9.81, 8.709, 4.017], [10.377, 5.653, 5.988]]}}, "structure_relaxed_by_dft": {"cubic_cell_side_angstrom": 11.194, "positions_angstrom": {"B": [[2.41, 10.767, 3.712], [1.396, 3.943, 10.948]], "N": [[7.913, 2.482, 8.376], [0.907, 3.02, 0.683], [4.76, 6.361, 9.144], [6.345, 5.322, 0.465]], "O": [[5.745, 0.556, 1.735], [7.58, 9.675, 1.289], [7.953, 7.479, 0.078], [6.044, 1.533, 4.127], [1.088, 8.461, 0.546], [11.0, 5.723, 7.881], [7.809, 3.077, 11.05], [6.138, 8.986, 9.306], [3.691, 0.69, 6.584], [10.797, 1.564, 2.321], [0.781, 8.983, 9.238], [10.535, 4.22, 2.819], [3.248, 1.311, 0.164], [4.038, 2.604, 2.781], [8.394, 0.865, 1.527], [3.695, 2.071, 8.871], [3.526, 5.541, 6.676], [10.446, 7.841, 6.079], [5.235, 7.622, 7.136], [3.466, 8.656, 8.915], [9.821, 9.236, 10.846], [10.047, 6.442, 3.903], [2.019, 10.887, 2.413], [6.421, 3.051, 2.021], [9.358, 4.608, 9.659], [2.812, 3.876, 10.562], [8.448, 5.606, 6.291], [6.288, 6.183, 4.84], [2.908, 6.442, 0.499], [8.696, 1.934, 3.889], [5.122, 3.251, 10.854], [0.544, 10.938, 10.967], [0.697, 8.893, 4.354], [1.902, 0.458, 4.62], [7.158, 6.778, 2.516], [10.68, 3.618, 6.029], [3.51, 7.454, 4.927], [1.756, 8.848, 6.867], [11.153, 3.109, 8.561], [2.463, 10.912, 8.592], [9.634, 10.655, 3.497], [2.778, 7.92, 2.5], [6.034, 4.961, 7.107], [3.124, 2.744, 5.269], [5.358, 8.301, 3.421], [0.613, 6.29, 1.888], [7.534, 1.133, 6.115], [5.196, 0.005, 8.569], [7.837, 10.91, 8.246], [1.559, 2.958, 3.209], [9.106, 5.593, 1.366], [7.161, 3.654, 5.113], [6.821, 0.081, 10.616], [0.724, 4.917, 10.274], [9.929, 1.184, 7.172], [9.658, 8.226, 2.049], [1.235, 1.721, 6.782], [7.85, 8.37, 4.489], [1.304, 6.473, 5.547], [3.436, 9.942, 4.067], [3.074, 4.971, 4.048]], "Si": [[7.015, 5.094, 5.81], [0.236, 9.368, 10.71], [3.724, 2.482, 10.414], [0.269, 3.09, 2.238], [7.393, 2.084, 4.846], [8.78, 8.692, 0.775], [9.36, 0.89, 2.851], [6.676, 7.46, 3.882], [3.775, 8.423, 3.668], [10.327, 5.803, 2.435], [3.77, 0.591, 8.176], [5.507, 1.879, 2.67], [8.323, 1.127, 7.526], [6.493, 3.664, 0.555], [2.455, 1.374, 5.811], [2.095, 9.339, 8.378], [10.889, 4.652, 9.041], [8.413, 3.329, 9.593], [2.991, 3.354, 3.803], [4.95, 8.058, 8.698], [7.118, 11.192, 1.007], [4.883, 6.026, 7.439], [7.632, 6.26, 1.09], [1.805, 7.285, 1.38], [2.876, 6.038, 5.278], [6.553, 10.579, 9.175], [0.824, 8.124, 5.753], [10.999, 2.414, 7.075]], "Zr": [[4.349, 5.457, 10.855], [1.474, 0.88, 0.996], [9.784, 8.696, 4.02], [10.35, 5.641, 5.964]]}}, "run_times": ["melt and quench on the learned potential PET-MAD-S 1.6 (with VASP's single points, to correct its pressure), 6 runs (96 to 99 atoms): 7,185 to 7,681 s each on 4 vCPUs (AMD EPYC).", "r²SCAN+rVV10 relaxation in VASP, 6 runs (96 to 99 atoms): 274 to 781 s each on 16 vCPUs (AMD EPYC).", "r²SCAN response to a field in VASP, 4 runs (96 to 99 atoms): 1,645 to 2,096 s each on 16 vCPUs (AMD EPYC).", "r²SCAN+rVV10 force constants in VASP, 4 runs (96 to 99 atoms): 411 to 1,701 s each on 16 vCPUs (AMD EPYC, Intel Xeon).", "r²SCAN+rVV10 elastic constants in VASP, 5 runs (96 to 99 atoms): 1,044 to 2,715 s each on 16 vCPUs (AMD EPYC).", "HSE06 levels in VASP, 4 runs (96 to 99 atoms): 157 to 325 s each on 16 vCPUs (AMD EPYC).", "r²SCAN optical spectrum in VASP, 4 runs (96 to 99 atoms): 441 to 871 s each on 16 vCPUs (AMD EPYC, Intel Xeon).", "r²SCAN response to a field in VASP (again, by damped steps, as the Born charges had missed their sum rule) (99 atoms): 2,972 s on 16 vCPUs (AMD EPYC).", "r²SCAN+rVV10 elastic constants in VASP, with no result: 1,237 s on 16 vCPUs (AMD EPYC)."]}